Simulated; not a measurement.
{"formula": "BaTc2F11", "space_group": "I4/mcm", "property": "orbital make-up of the electronic states", "method": {"name": "r²SCAN, with Löwdin's projections of the states", "program": "our DFT code", "known_error": "In our tests on 61 crystals, our DFT code and VASP agreed within 0.05 eV on a centre and 1 point on a share nine times in ten, but another choice of orbitals often changes a share by 10 to 60% of itself, and typically moves a centre by 0.1 eV, or by 0.3 for an early metal's d and 0.7 for a metal's p."}, "notes": ["Our DFT code projects the states on free atoms' orbitals, made orthogonal by Löwdin's method, and our own script averages over energy, so counts and shares are approximate.", "A shell's centre is the mean energy of the middle 80% of its filled states, over all its element's atoms, and its marks are the means around their 10% and 90% points. Its count includes its share of the bonds, so a formally empty shell has one too.", "What a shell has below the lowest energy that is counted, as in the 2s bands of N, O and F, is left out, so its count can be short.", "Energies are from the valence-band top, and states are counted down to −12 eV, or −17 for Ba 5p. A shell may have gaps between its marks, so its centre is a mean and needn't be a level. Weight in a distant band can pull a mark far out, and the centre too.", "The shares of the highest filled and the lowest empty state are means over any states that are degenerate with them. Those within 0.3 eV can differ, since a flatter band nearby can outweigh that state.", "The rest of the states lies in shells that aren't named, such as most elements' outer s, or in no orbital, as between the atoms. Most metals' empty p shells aren't projected on, so their neighbours' counts and shares take in part of that weight.", "The empty d shell of Ba is projected on for the shares, and not for the counts.", "The d shell of Ba is wide enough to take in part of the neighbours' states, so its weight in the filled states can be too high.", "These states are calculated without spin–orbit coupling, which would split Ba 5p.", "The remaining notes are on the crystal's structure and ground state.", "r²SCAN can choose the wrong magnetic order, or give one to a crystal that really has none."], "caution": "The crystal's structure or ground state is in some doubt; see the notes after the results.", "structure": {"cell": {"a": 9.171, "c": 11.299}, "sites": [["Ba", "4a", 0, 0, 0.25], ["Tc", "8h", 0.1549, 0.6549, 0], ["F", "4d", 0, 0.5, 0], ["F", "8h", 0.2955, 0.7955, 0], ["F", "32m", 0.0523, 0.2402, 0.3802]], "relaxed_in": "r²SCAN", "starting_structure": "a calculated one from the Alexandria database"}, "values": {"filled_shells": {"Ba 5p": {"electrons_per_atom": 6.0, "centre_eV": -10.76, "lower_mark_eV": -10.8, "upper_mark_eV": -9.4}, "Tc 4d": {"electrons_per_atom": 4.4, "centre_eV": -3.97, "lower_mark_eV": -6.7, "upper_mark_eV": -0.1}, "F 2p": {"electrons_per_atom": 5.5, "centre_eV": -4.15, "lower_mark_eV": -6.2, "upper_mark_eV": -2.8}}, "shares_within_0.3_eV_of_the_valence_band_top_percent": {"Tc 4d": 61, "F 2p": 37, "Ba 5d": 1, "the rest": 1}, "shares_within_0.3_eV_of_the_conduction_band_bottom_percent": {"Tc 4d": 62, "F 2p": 36, "the rest": 2}, "shares_of_the_highest_filled_state_percent": {"Tc 4d": 60, "F 2p": 38, "the rest": 2}, "shares_of_the_lowest_empty_state_percent": {"Tc 4d": 62, "F 2p": 36, "the rest": 2}}, "ground_state": {"method": "r²SCAN", "program": "our DFT code", "energy_above_hull_meV_per_atom": 17, "magnetic_order": "antiferromagnetic"}, "notes_on_the_results": {"notes": ["The highest energy at which Ba 5p holds most of the states is −10.71 eV, and the next band begins 2.75 eV above that.", "The remaining notes are on the crystal's structure and ground state.", "In its magnetic order, a distortion shifts atoms by up to 0.01 Å, which is averaged out in the structure that is given.", "Without a U, the gap in r²SCAN of a compound with moments on an open d shell can be several times too narrow."]}, "run_times": {"this_property": ["Our DFT code, r²SCAN single point with density of states, 3 runs (56 atoms, 245-point k-mesh for the density of states, spin-polarised): from 7.2 min (48 k-points) to 16 min (100 k-points) on 16 vCPUs, summing to 35 min.", "Our DFT code, r²SCAN single point with density of states (56 atoms, 48 k-points, 245-point k-mesh for the density of states, spin-polarised): 3.5 min on 32 vCPUs (AMD EPYC).", "Together these used 11 vCPU-hours.", "Of these, the runs added for the analysis of the shells (methods run: r²SCAN) used 6.3 vCPU-hours.", "Of these, the runs added for the analysis of the band edges (methods run: r²SCAN) used 5.0 vCPU-hours.", "A calculation may also rest on runs that weren't added for it."]}}